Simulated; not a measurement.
{"formula": "K3Cu2O4", "space_group": "Cmcm", "property": "lattice thermal conductivity", "of": {"temperature_K": 600}, "method": {"name": "the phonons' Boltzmann equation with three-phonon, four-phonon and isotope scattering but none by spins, and wave-like tunnelling between branches, on forces from r²SCAN", "program": "The DFT code, phono3py 4.13 and FourPhonon 1.3, with our own scripts for the force constants", "known_error": "In our test of r²SCAN near 300 K on 7 crystals with such strongly damped phonons, it was typically a factor of 1.4 from the measured value, and mostly too low. None of those was a metal or a magnet, or held hydrogen."}, "notes": ["The crystal is taken as perfectly ordered, and any mixing of its elements on one kind of site, as in a solid solution, would usually lower the conductivity, and greatly if their masses differ widely.", "The conductivity is a mean over directions, for the perfect lattice as it is at 0 K, whether or not that survives to this temperature.", "The force constants were fitted to the forces in 40 randomly displaced supercells, with Born charges found by perturbation theory with PBEsol+U, on the crystal as relaxed in that, with a U of 7 eV on Cu.", "The strongest bonds set the cubic forces' share, which says little of a loosely held atom.", "The carriers' medians are weighted by the heat that each mode carries, and that of the free path needn't be the product of the other two. These medians follow whichever modes still carry the heat, so more scattering can raise them.", "The carriers' speed along a direction is only its part that way, and the figures that name no direction are of the mean.", "Branches are counted from the lowest at each wavevector.", "The phonons' mesh has 350 wavevectors, and a listed mode's share of the heat is that of all its equivalent wavevectors together. The modes nearest Γ also stand for the longer waves that the mesh misses, so their shares, and those of the lowest frequencies, depend on the mesh. The four-phonon rates are sampled at random, so the lifetime and share of a mode that is scattered mostly that way can be far off.", "Tunnelling between branches is in the conductivity, and is left out of the shares of the heat and of the medians.", "An element's sites are numbered in the order in which the structure lists them.", "The heat capacity and the diffusivity too are the vibrations' alone.", "Wavevectors q are in the reciprocal axes of the conventional cell.", "The remaining notes are on the crystal's structure and ground state.", "r²SCAN can choose the wrong magnetic order, or give one to a crystal that really has none."], "caution": "Some of these results are doubtful; see the notes after them.", "values": {"conductivity_W_per_m_K": 1.4, "conductivity_by_axis_W_per_m_K": {"a": 1.3, "b": 0.84, "c": 2.1}, "isotopically_pure_conductivity_W_per_m_K": 1.4, "conductivity_in_100_nm_grains_W_per_m_K": 1.3, "conductivity_by_axis_within_one_100_nm_grain_W_per_m_K": {"a": 1.2, "b": 0.78, "c": 2.0}, "frequency_below_which_heat_is_carried_in_100_nm_grains_cm-1": {"50%": 67, "90%": 380}, "percent_of_heat_by_the_lowest_three_branches_in_100_nm_grains": 44, "lattice_thermal_diffusivity_mm2_per_s": 0.58, "isochoric_heat_capacity_MJ_per_m3_K": 2.4, "heat_carriers": {"median_free_path_nm": 3.3, "median_speed_km_per_s": 2.6, "median_lifetime_ps": 1.4, "percent_of_heat_capacity_that_carries_half_the_heat": 2.2}, "heat_carriers_along_the_best_direction": {"median_speed_km_per_s": 2.1, "median_lifetime_ps": 0.76, "percent_of_heat_capacity_that_carries_half_the_heat": 3.6}, "heat_carriers_along_the_worst_direction": {"median_speed_km_per_s": 2.1, "median_lifetime_ps": 2.1, "percent_of_heat_capacity_that_carries_half_the_heat": 0.47}, "frequency_below_which_heat_is_carried_cm-1": {"50%": 61, "90%": 376}, "percent_of_heat_by_frequency_cm-1": {"0 to 50": 39, "50 to 100": 28, "100 to 150": 7, "150 to 200": 6, "200 to 250": 5, "250 to 300": 2, "300 to 350": 1, "350 to 400": 3, "400 to 450": 2, "450 to 500": 2, "over 500": 4}, "percent_of_heat_by_branch": {"1": 16, "2": 17, "3": 12, "4": 17, "5": 3, "6": 2, "7 to 54": 33}, "modes_that_carry_the_most_heat": [{"branch": 4, "at": "q = (1/7, 0, 0)", "equivalent_wavevectors": 2, "frequency_cm-1": 42, "speed_km_per_s": 5.2, "lifetime_ps": 7.6, "percent_of_heat": 3.4}, {"branch": 3, "at": "q = (1/7, 0, 1/5)", "equivalent_wavevectors": 4, "frequency_cm-1": 36, "speed_km_per_s": 3.6, "lifetime_ps": 8.6, "percent_of_heat": 2.9}, {"branch": 4, "at": "q = (0, 0, 1/5)", "equivalent_wavevectors": 2, "frequency_cm-1": 36, "speed_km_per_s": 5.4, "lifetime_ps": 7.7, "percent_of_heat": 2.6}, {"branch": 2, "at": "q = (1/7, 1/5, 1/5)", "equivalent_wavevectors": 8, "frequency_cm-1": 38, "speed_km_per_s": 3.1, "lifetime_ps": 4.6, "percent_of_heat": 2.0}, {"branch": 4, "at": "q = (1/7, 1/5, 0)", "equivalent_wavevectors": 4, "frequency_cm-1": 47, "speed_km_per_s": 4.5, "lifetime_ps": 2.9, "percent_of_heat": 1.5}, {"branch": 4, "at": "q = (1/7, 1/5, 1/5)", "equivalent_wavevectors": 8, "frequency_cm-1": 53, "speed_km_per_s": 4.0, "lifetime_ps": 2.1, "percent_of_heat": 1.5}, {"branch": 3, "at": "q = (0, 1/5, 0)", "equivalent_wavevectors": 2, "frequency_cm-1": 32, "speed_km_per_s": 4.2, "lifetime_ps": 5.3, "percent_of_heat": 1.4}, {"branch": 1, "at": "q = (1/7, 1/5, 1/5)", "equivalent_wavevectors": 8, "frequency_cm-1": 31, "speed_km_per_s": 2.8, "lifetime_ps": 3.8, "percent_of_heat": 1.4}], "heat_capacity_weighted_anharmonic_linewidth_percent_of_frequency": 6.9, "cubic_forces_at_classical_thermal_displacements_percent_of_harmonic": 29, "four_phonon_percent_of_heat_carrying_phonons_scattering": 19, "tunnelling_percent_of_conductivity": 28}, "structure": {"cell": {"a": 6.084, "b": 8.984, "c": 10.823}, "sites": [["K", "4c", 0, 0.304, 0.25], ["K", "8f", 0, 0.3474, 0.5678], ["Cu", "4a", 0, 0, 0], ["Cu", "4c", 0, 0.9361, 0.25], ["O", "16h", 0.2047, 0.0641, 0.6128]], "relaxed_in": "r²SCAN", "starting_structure": "a calculated one from the Materials Project"}, "ground_state": {"method": "r²SCAN", "program": "dft", "energy_above_hull_meV_per_atom": 0, "magnetic_order": "antiferromagnetic"}, "notes_on_the_results": {"notes": ["The forces are those of the antiferromagnetic state that was calculated, at 0 K. Its spins then have less symmetry than the crystal, so the fit averages the force constants over their domains, and misses the harmonic forces by 1.4%. Heat that the spins carry is left out, and so is their scattering of phonons. That scattering would lower the lattice's part, above all where the spins are disordered. In our test at 300 K, MnF₂, MnO and MnTe, and NiO and Fe₂O₃ with a U, came out at 0.7 to 1.4 times their measured conductivities, but Cr₂O₃ at 3.4 times.", "The conductivity would be 18% higher without four-phonon scattering, and unchanged in the relaxation-time approximation.", "Our own correction for the longest sound waves, which phono3py's mesh samples poorly, gives 7% of the conductivity.", "The grains' walls are taken to scatter every phonon. The conductivity in grains includes 0.39 W/(m K) of tunnelling, which was calculated again with the walls' scattering added to the modes' widths. The values by axis within one grain include tunnelling.", "Tunnelling isn't calculated again for the mean values without four-phonon scattering and with one isotope of each element, but is held at 0.39 W/(m K).", "By the fitted force constants, the lowest optical mode at Γ is 18 cm⁻¹, moving the atoms mostly along b, with 37% of its kinetic energy on K (31% on K2), 33% on Cu (31% on Cu1) and 31% on O; and the lowest mode of the waves that double the cell, at q = (0, 0, 1/2), is 19 cm⁻¹, moving the atoms mostly along b, with 39% of its kinetic energy on K (28% on K2 and 11% on K1), 37% on Cu (24% on Cu1 and 13% on Cu2) and 24% on O. Under 40 cm⁻¹ the fit can be off by tens of cm⁻¹, and can hide a weak instability. A mode can be low because its atoms are heavy, so these shares needn't show which atom is held most loosely.", "At 600 K its phonons are strongly damped. Heat then also shifts their frequencies, which is left out, and can change the value by a third or more.", "In its harmonic spectrum, by frozen waves, a mode at Γ or on the zone's boundary is too soft, beside the calculation's noise, to be sure of its frequency or that it's real.", "The remaining notes are on the crystal's structure and ground state.", "Without a U, the gap in r²SCAN of a compound with moments on an open d shell can be several times too narrow."]}, "run_times": {"this_property": ["Drawing of randomly displaced supercells: 3 s on 4 vCPUs (AMD EPYC).", "r²SCAN single point, 44 runs (spin-polarised): from 56 s (108 atoms, 6 k-points) to 7.1 min (180 atoms, 2×2×2 k-mesh) on 16 vCPUs, summing to 1.8 h.", "PBEsol+U single point, 4 runs (36 atoms, spin-polarised): from 14 s (20 k-points) to 58 s (96 k-points) on 16 vCPUs (AMD EPYC), summing to 2.0 min.", "PBEsol+U search for the lowest filling of the orbitals (36 atoms, 6 k-points, spin-polarised, light settings): 39 s on 4 vCPUs (AMD EPYC).", "PBEsol+U relaxation (36 atoms, 45 k-points, spin-polarised, 5 steps): 54 s on 16 vCPUs (AMD EPYC).", "PBEsol+U single point with band energies, 2 runs (36 atoms, 72 k-points, spin-polarised): 69 s (bands at 56 k-points) and 75 s (bands at 102 k-points) on 16 vCPUs (AMD EPYC).", "PBEsol+U DFPT permittivity and Born charges with their ground state (36 atoms, 72 k-points, further k-points of its own for the field's response, spin-polarised): 5.5 min on 16 vCPUs (AMD EPYC).", "phono3py and FourPhonon, phonon Boltzmann transport with three-phonon scattering and randomly sampled four-phonon processes, after a fit of force constants to given forces (18 atoms, 350 three-phonon q-points): 2.5 min on 16 vCPUs (AMD EPYC).", "Together these used 32 vCPU-hours."]}}